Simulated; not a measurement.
{"formula": "SrNi9Zn4", "space_group": "I4/mcm", "property": "Bader charges", "method": {"name": "r²SCAN, with Bader's analysis of the density", "program": "our DFT code", "known_error": "In our tests on over 100 crystals, our DFT code's and VASP's mean charges of an element differed by 0.01 e in the median, and by about 0.3 e at most, in perchlorates, where our DFT code's match a calculation with all the electrons."}, "notes": ["Sites are numbered by element in the order of the structure's list, and are given only where an element's atoms differ by 0.05 e or more.", "A Bader charge is not an oxidation state: in a salt it's usually smaller, and in an alloy it also counts how the atoms share the space.", "Our own script averages the atoms' charges, and gives any maximum of the density on a bond between two like atoms of a non-metal or metalloid to those atoms.", "Electrons between the atoms, as in an electride, count as an atom's unless the density has a maximum there."], "caution": "The crystal's structure or ground state is in some doubt; see the notes after the results.", "values": {"mean_charges_e": {"Sr": 1.4, "Ni": -0.23, "Zn": 0.17}, "charges_of_unlike_sites_e": {"Ni1": -0.17, "Ni2": -0.26, "Ni3": -0.22}, "mean_basin_volumes_Å3": {"Sr": 17.4, "Ni": 12.9, "Zn": 12.7}}, "structure": {"cell": {"a": 8.006, "c": 11.475}, "sites": [["Sr", "4a", 0, 0, 0.25], ["Ni", "4d", 0, 0.5, 0], ["Ni", "16k", 0.0634, 0.205, 0], ["Ni", "16l", 0.111, 0.611, 0.3243], ["Zn", "16l", 0.1819, 0.6819, 0.1213]], "relaxed_in": "r²SCAN", "starting_structure": "a calculated one from the Alexandria database"}, "ground_state": {"method": "r²SCAN", "program": "our DFT code", "energy_above_hull_meV_per_atom": 0, "magnetic_order": "ferromagnetic", "kind_of_order_is_decided_in_this_method": false}, "notes_on_the_results": {"notes": ["The remaining notes are on the crystal's structure and ground state.", "The magnetic order is undecided, since the lowest states are too close to rank with confidence. DFT often gives a metal weak moments that the real one lacks, so this one's may not be real."]}, "run_times": {"this_property": ["Our DFT code, r²SCAN single point with Bader charges (28 atoms, 6×6×6 k-mesh, spin-polarised): 2.7 min on 16 vCPUs (Intel Xeon)."]}}